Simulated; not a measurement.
{"formula": "C2H6NiO6", "space_group": "P2_1/c", "property": "lattice thermal conductivity", "of": {"temperature_K": 600}, "method": {"name": "the phonons' Boltzmann equation with three-phonon, four-phonon and isotope scattering but none by spins, and wave-like tunnelling between branches, on forces from r²SCAN+U+rVV10", "program": "The DFT code, phono3py 4.13 and FourPhonon 1.3, with our own scripts for the force constants", "known_error": "In our tests near 300 K, some in PBEsol, crystals that were too anharmonic for this method or had imaginary modes came out at 0.3 to 4 times the measured value."}, "notes": ["The crystal is taken as perfectly ordered, and any mixing of its elements on one kind of site, as in a solid solution, would usually lower the conductivity, and greatly if their masses differ widely.", "The forces are those of the antiferromagnetic state that was calculated, at 0 K. Heat that the spins carry is left out, and so is their scattering of phonons. That scattering would lower the lattice's part, above all where the spins are disordered. In our test at 300 K, MnF₂, MnO and MnTe, and NiO and Fe₂O₃ with a U, came out at 0.7 to 1.4 times their measured conductivities, but Cr₂O₃ at 3.4 times.", "An element's sites are numbered in the order in which the structure lists them.", "Wavevectors q are in the reciprocal axes of the conventional cell.", "The remaining notes are on the crystal's structure and ground state.", "In our tests on oxides of divalent Mn or Ni, the gap in r²SCAN with a U was mostly too narrow, by up to 1.8 eV.", "r²SCAN+U+rVV10 can choose the wrong magnetic order, or give one to a crystal that really has none."], "caution": "Some of these results are doubtful; see the notes after them.", "structure": {"cell": {"a": 8.487, "b": 6.891, "c": 9.249, "beta": 98.14}, "sites": [["Ni", "2a", 0, 0, 0], ["Ni", "2d", 0.5, 0, 0.5], ["H", "4e", 0.032, 0.1596, 0.2698], ["H", "4e", 0.1732, 0.0361, 0.6189], ["H", "4e", 0.2023, 0.1054, 0.2325], ["H", "4e", 0.2607, 0.6108, 0.4444], ["H", "4e", 0.286, 0.1112, 0.982], ["H", "4e", 0.4076, 0.7284, 0.7368], ["C", "4e", 0.174, 0.6082, 0.0683], ["C", "4e", 0.4755, 0.2124, 0.2192], ["O", "4e", 0.063, 0.7227, 0.0868], ["O", "4e", 0.0928, 0.1333, 0.1888], ["O", "4e", 0.2159, 0.0196, 0.922], ["O", "4e", 0.2863, 0.6495, -0.003], ["O", "4e", 0.4075, 0.0996, 0.2972], ["O", "4e", 0.4154, 0.2376, 0.5922]], "relaxed_in": "r²SCAN+U+rVV10 (U = 2.4 eV on Ni)", "starting_structure": "a calculated one from the Materials Project"}, "values": {"conductivity_W_per_m_K": null}, "ground_state": {"method": "r²SCAN+U+rVV10", "program": "dft", "energy_above_hull_meV_per_atom": 80, "magnetic_order": "antiferromagnetic"}, "notes_on_the_results": {"notes": ["The conductivity isn't settled, since the calculation gives its phonons a mean width of 69.5% of their frequencies, counting none as over 100%, which is too wide for the method, whose limit is 8%. That width may be the method's error, since the crystal has stiff bonds, with phonons up to 3491 cm⁻¹, and where such bonds swing, as in a molecular ion, this method can overstate four-phonon scattering. Without four-phonon scattering, whose calculated rates are unsure once they are so high, the mean width would be 6.5%. The fitted force constants give no imaginary phonon.", "The solution itself came to 1.92 W/(m K), as a mean over directions. That and the figures below may be far off, and count as no values. In our tests, crystals that were too anharmonic mostly came out at 0.4 to 0.9 times their measured conductivities, but CuI at 4 times. The force constants were fitted to the forces in 70 randomly displaced supercells, with Born charges found by perturbation theory with PBEsol+U, on the crystal as relaxed in that, with a U of 6.2 eV on Ni.", "By direction, the solution came to 2.29 W/(m K) along a, 1.92 along b and 1.56 along c. These values by direction aren't settled, since the mesh of phonons is too coarse for them.", "The heat capacity is 3.17 MJ/(m³ K). In displacements as large as classical thermal motion's, the cubic forces are 23% of the harmonic ones. The strongest bonds set that figure, which says little of a loosely held atom. Over all the modes, most of which carry little heat, the phonons' widths are on average 69.5% of their frequencies, and would be 6.5% without four-phonon scattering. Four-phonon collisions make 75% of the scattering of those that carry the heat.", "Half of the heat is carried by phonons below 36 cm⁻¹, and nine tenths below 287, in a spectrum that reaches 3491 and whose widest gap runs from 1690 to 3029. Half is carried by free paths of over 1.6 nm, in modes that hold 0.22% of the heat capacity. Half is carried by phonons that are faster than 2.7 km/s, and half by those that live longer than 0.51 ps. These medians follow whichever modes still carry the heat, so more scattering can raise them.", "By frequency, in steps of 50 cm⁻¹ from zero, the shares of the heat are 68, 18, 2, 1, 1, 1, 3 and 4%, with 3% above 400. By branch, counted from the lowest at each wavevector, the first 6 carry 24, 49, 9, 2, 0 and 1%, and the other 174 together 15%.", "These are the 8 modes with the largest shares of the heat on this mesh of 75 wavevectors, each with its number of equivalent wavevectors, its frequency, speed and lifetime, and their joint share: branch 2 at q = (0, 1/5, 0), ×2, 31 cm⁻¹, 3.0 km/s, 3.2 ps, 20.5%; branch 2 at q = (1/5, 1/5, 0), ×4, 36 cm⁻¹, 2.8 km/s, 0.91 ps, 8.2%; branch 1 at q = (1/5, 0, 0), ×2, 22 cm⁻¹, 2.8 km/s, 1.4 ps, 5.8%; branch 3 at q = (1/5, 0, 0), ×2, 39 cm⁻¹, 4.8 km/s, 0.42 ps, 5.0%; branch 2 at q = (2/5, 1/5, 0), ×4, 52 cm⁻¹, 2.5 km/s, 0.66 ps, 3.8%; branch 1 at q = (0, 0, 1/3), ×2, 33 cm⁻¹, 2.8 km/s, 0.51 ps, 3.8%; branch 1 at q = (0, 1/5, 0), ×2, 26 cm⁻¹, 2.5 km/s, 0.88 ps, 3.7%; branch 2 at q = (1/5, 0, 0), ×2, 22 cm⁻¹, 2.8 km/s, 0.89 ps, 3.6%. The modes nearest Γ also stand for the longer waves that the mesh misses, so their shares, and those of the lowest frequencies, depend on the mesh. The four-phonon rates are sampled at random, so the lifetime and share of a mode that is scattered mostly that way can be far off.", "It would be 26% higher without four-phonon scattering, the same with one isotope of each element, and the same by relaxation times, which treat every collision as resisting the flow. Tunnelling between modes gives 97% of it, or 1.9 W/(m K), which is left out of the shares of the heat above. In grains of 100 nm, whose walls scatter every phonon, it is 1.92 W/(m K), or 100% as much. That includes 1.9 W/(m K) of tunnelling, which was calculated again with the walls' scattering added to the modes' widths. Of the heat in those grains, tunnelling aside, half is carried below 37 cm⁻¹ and nine tenths below 299, and the lowest three branches carry 81%. Tunnelling isn't calculated again for the mean values without four-phonon scattering and with one isotope of each element, but is held at 1.9 W/(m K).", "By the fitted force constants, the lowest optical mode at Γ is 67 cm⁻¹, moving the atoms mostly along b, with 52% of its kinetic energy on O (17% on O2 and 13% on O1) and 36% on Ni (29% on Ni1); and the lowest mode of the waves that double the cell, at q = (0, 0, 1/2), is 46 cm⁻¹, with 55% of its kinetic energy on O (12% on O2 and 11% on O1), 30% on Ni (20% on Ni1 and 11% on Ni2) and 12% on C. A mode can be low because its atoms are heavy, so these shares needn't show which atom is held most loosely.", "At 600 K its phonons are strongly damped. Heat then also shifts their frequencies, which is left out, and can change the value by a third or more. The widths and the four-phonon share may be too high, and the conductivity too low, since the crystal has stiff bonds, with phonons up to 3491 cm⁻¹, and where such bonds swing, as in a molecular ion, this method can overstate four-phonon scattering. Hydrogen's zero-point motion is large, and its effect on the force constants is left out. In our test, r²SCAN gave LiH 1.5 times its measured conductivity, and NaH 3 times a pressed pellet's.", "A separate calculation of its harmonic spectrum, by frozen waves, found no imaginary mode at its own wavevectors.", "The remaining notes are on the crystal's structure and ground state.", "In rougher runs, whose k-points may differ, another magnetic order lies only 1.8 meV per Ni above the one that is given, and has a gap in r²SCAN+U+rVV10 that is about 0.3 eV narrower."]}, "run_times": {"this_property": ["Drawing of randomly displaced supercells: 13 s on 4 vCPUs (AMD EPYC).", "r²SCAN+U+rVV10 single point, 74 runs (spin-polarised): from 22 s (180 atoms, 4 k-points) to 4.4 min (300 atoms, 4 k-points) on 16 vCPUs, summing to 1.9 h.", "PBEsol+U single point, 2 runs (60 atoms, spin-polarised): 18 s (24 k-points) and 33 s (72 k-points) on 16 vCPUs (Intel Xeon).", "PBEsol+U relaxation (60 atoms, 24 k-points, spin-polarised, 8 steps): 54 s on 16 vCPUs (Intel Xeon).", "PBEsol+U single point with band energies, 2 runs (60 atoms, 72 k-points, spin-polarised): 46 s (bands at 45 k-points) and 1.9 min (bands at 95 k-points) on 16 vCPUs.", "PBEsol+U DFPT permittivity and Born charges with their ground state (60 atoms, 16 k-points, further k-points of its own for the field's response, spin-polarised): 2.8 min on 16 vCPUs (Intel Xeon).", "phono3py and FourPhonon, phonon Boltzmann transport with three-phonon scattering and randomly sampled four-phonon processes, after a fit of force constants to given forces (60 atoms, 75 three-phonon q-points): 42 min on 32 vCPUs (AMD EPYC).", "Together these used 55 vCPU-hours."]}}